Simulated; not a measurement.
{"title": "On GaF₃(01-12) at its fivefold site, one Ga atom takes 1 HCOO in exchange for the surface's halide", "sort": "ligand exchange", "process": "A model of a step in thermal atomic layer etching. Materials and reagents are varied systematically, so this pair needn't be a known or workable etch.", "surface": "GaF₃(01-12) at its fivefold site. The reacting atom is one of the top Ga atoms, chosen for its low coordination. It starts with 5 F as neighbours, of which no F is terminal.", "notation": "Each energy is that of its equation's right side less the left, so it's negative where energy is released. What isn't in square brackets is a gas.", "series": [{"series": "On fluorides and fluorinated surfaces, a metal atom takes 1 HCOO in exchange for the surface's halide", "what_changes": "the surface", "here": "GaF₃(01-12) at its fivefold site"}, {"series": "On surfaces of GaF₃, a metal atom takes 1 HCOO in exchange for the surface's halide", "what_changes": "the face or the site", "here": "GaF₃(01-12) at its fivefold site"}, {"series": "On the fivefold site of the (01-12) face of a trifluoride of corner-sharing octahedra, a metal atom takes 1 HCOO in exchange for the surface's halide", "what_changes": "the compound", "here": "GaF₃"}, {"series": "On GaF₃(01-12) at its fivefold site, one Ga atom takes 1 of an anionic ligand in exchange for the surface's halide", "what_changes": "the ligand", "here": "HCOO"}, {"series": "On GaF₃(01-12) at its fivefold site, one Ga atom takes one HCOO after another", "what_changes": "their number", "here": 1}], "method": {"slab": "The slab was cut from the crystal, at r²SCAN+rVV10's lattice, as a stoichiometric and nonpolar one whose ending the learned potential PET-MAD chose. Both its sides were relaxed in r²SCAN+rVV10 before its lowest atoms were held. For this record DFT relaxed all but the 56 held atoms of the slab's 192 (Ga₄₈F₁₄₄), in a periodic cell of 14.21 by 14.21 Å at 86° (2.01 nm²) that is 30 Å high.", "dft": "Plane-wave PAW DFT in our DFT code, with a cutoff of 570 eV (around which the plane waves fade out), the Γ point alone, Gaussian smearing of 0.02 eV and a dipole correction. Each gas is one molecule in a box, at the same cutoff. Structures were converged on r²SCAN+rVV10's own forces, to 0.03 eV/Å unless a doubt says otherwise, by our optimiser, in which a learned potential only chooses the next point. Each energy is then a single point with a search for lower electronic states, magnetic ones included. The values in HSE06-D3(BJ), rev-vdW-DF2, RPBE and ωB97M-V are such single points on r²SCAN+rVV10's structures, and not those methods' own minima or saddles. RPBE has no dispersion term, so can put a state that dispersion binds, as it does a large adsorbed molecule, far too high.", "search": "Each changed surface was searched with the potential PET-MAD-S 1.6, learned from r²SCAN without spin, with D3(BJ) added, in 144 to 480 relaxations from random starts, short hot dynamics, ligands placed anew and hops of anions. Only forms in which every ligand is whole and bonded to the reacting atom, and no other metal atom has moved by over 1.6 Å, were counted. Those counts include a deeper search, from new starts and with more moves of anions, for the surface without its Ga atom and 3 F. The vacancy was also searched without the limit on moves. More starts were then made from these states' forms and their relatives' (with other ligands, or more or fewer, on this slab or a like one), and most were first relaxed and ranked with a second learned potential. Such a start led DFT to the given form of [the surface without its Ga atom and 3 F, with its other metal atoms free to change sites]. This record's counts and times leave out that ranking, and the starts that weren't kept. Molecules' shapes and spins were searched with the learned potential OrbMol-v2. DFT relaxed the lowest one or few of each, and its own lowest is given. A lower form may exist.", "crystal": "The bulk crystal is GaF₃ in the space group R-3c, relaxed in r²SCAN+rVV10, with a 5×5×5 mesh of k-points."}, "known_errors": ["This sort missed our check against the temperatures at which chlorosilanes and TiCl₄ begin to etch fluoride powders, which tests only an order. Over 17 cases, the energy of an atom's whole removal from one flat face in r²SCAN+rVV10 put 28 of 38 like pairs (74%) in the measured order, where the mark was 75% and chance gives 50%. Those cases rest on seven slabs, and no other ligand or sort of surface was tested.", "A search with twice the effort and another seed led DFT to a form of one of the changed surfaces over 0.1 eV lower in 11 of 46 repeated cases (by up to 1.33 eV). Those repeats were made without any deeper search. On halides, slabs with 1.5 to 2.1 times the atoms changed 12 cases' energies by 0.076 eV on average (2.1% of their mean size), and by at most 0.22. VASP, on the same structures and where it found the same total moments, changed 26 cases' energies by 0.035 eV on average (1.3% of their mean size), and by at most 0.18. A finer k-mesh changed 24 cases' energies by 0.007 eV on average (0.2% of their mean size), and by at most 0.08.", "With two or more ligands on the atom, one search alone can miss a far lower form. ", "Molecules and crystals passed our check of the changes between like cases, against measured or tabulated enthalpies, which include the vibrations that these energies lack. r²SCAN+rVV10's mean errors, with their shares of the enthalpies' mean size, were 0.17 eV (5%) for 19 sublimations of halides, 0.10 eV (9%) for 13 gaseous dimers and adducts, 0.31 eV (33%) for 9 gas reactions that each exchange two to four F for Cl (half of it from InF₃ alone) and 0.33 eV (35%) for 4 reactions that form gaseous acetylacetonates. In the first two groups its values mostly lie above the enthalpies. On r²SCAN+rVV10's structures the four shares were 4, 8, 50 and 52% in HSE06-D3(BJ); 11, 10, 39 and 46% in rev-vdW-DF2; 43, 42, 41 and 53% in RPBE; 4, 5, 35 and 24% in ωB97M-V.", "Energies are electronic ones, extrapolated to no smearing, with no zero-point, thermal or entropy terms and no spin–orbit coupling. They hold for this slab and coverage, and the slab's size wasn't varied for this case.", "These are differences between minima. No barrier was calculated, nor any decomposition of the ligands, and each gas is the one written molecule, though some would condense or form larger ones."], "values": [{"quantity": "energy to take up the last ligand from its acid", "definition": "[the starting surface] + HCOOH → [the surface with 1 HCOO on its Ga atom and 1 F fewer] + HF", "eV": {"r²SCAN+rVV10": -1.15, "HSE06-D3(BJ)": -1.06, "rev-vdW-DF2": -0.96, "RPBE": -0.45, "ωB97M-V": -1.15}, "agreement": "The 4 methods with dispersion agree on the sign, and span 0.19 eV, or 17% of r²SCAN+rVV10's value. RPBE, without dispersion, has the same sign as r²SCAN+rVV10."}, {"quantity": "energy for the atom to leave with its ligands", "definition": "[the surface with 1 HCOO on its Ga atom and 1 F fewer] → [the surface without its Ga atom and 3 F] + GaF₂(HCOO)", "eV": {"r²SCAN+rVV10": 5.43, "HSE06-D3(BJ)": 4.85, "rev-vdW-DF2": 4.31, "RPBE": 2.47, "ωB97M-V": 5.25}, "agreement": "The 4 methods with dispersion agree on the sign, and span 1.12 eV, or 21% of r²SCAN+rVV10's value. RPBE, without dispersion, has the same sign as r²SCAN+rVV10."}, {"quantity": "energy for the atom to leave as its plain halide", "definition": "[the starting surface] → [the surface without its Ga atom and 3 F] + GaF₃", "eV": {"r²SCAN+rVV10": 4.76, "HSE06-D3(BJ)": 4.23, "rev-vdW-DF2": 3.73, "RPBE": 2.28, "ωB97M-V": 4.55}, "agreement": "The 4 methods with dispersion agree on the sign, and span 1.03 eV, or 22% of r²SCAN+rVV10's value. RPBE, without dispersion, has the same sign as r²SCAN+rVV10."}, {"quantity": "energy of the whole removal from this site", "definition": "[the starting surface] + HCOOH → [the surface without its Ga atom and 3 F] + GaF₂(HCOO) + HF", "eV": {"r²SCAN+rVV10": 4.29, "HSE06-D3(BJ)": 3.8, "rev-vdW-DF2": 3.35, "RPBE": 2.02, "ωB97M-V": 4.1}, "agreement": "The 4 methods with dispersion agree on the sign, and span 0.94 eV, or 22% of r²SCAN+rVV10's value. RPBE, without dispersion, has the same sign as r²SCAN+rVV10."}, {"quantity": "energy of the vacancy's healing", "definition": "[the surface without its Ga atom and 3 F] → [the surface without its Ga atom and 3 F, with its other metal atoms free to change sites]", "eV": {"r²SCAN+rVV10": -1.06, "HSE06-D3(BJ)": -1.05, "rev-vdW-DF2": -1.06, "RPBE": -1.36, "ωB97M-V": -1.1}, "agreement": "The 4 methods with dispersion agree on the sign, and span 0.05 eV, or 5% of r²SCAN+rVV10's value. RPBE, without dispersion, has the same sign as r²SCAN+rVV10."}, {"quantity": "energy of the whole removal from the bulk crystal", "definition": "[one Ga atom's share of the bulk crystal] + HCOOH → GaF₂(HCOO) + HF", "eV": {"r²SCAN+rVV10": 2.46, "HSE06-D3(BJ)": 2.1, "rev-vdW-DF2": 1.83, "RPBE": 0.88, "ωB97M-V": 2.31}, "agreement": "The 4 methods with dispersion agree on the sign, and span 0.63 eV, or 26% of r²SCAN+rVV10's value. RPBE, without dispersion, has the same sign as r²SCAN+rVV10."}], "notes": ["The energies of leaving and removal are to the vacancy at the atom's own site. Adding the energy of healing gives them once its neighbours have moved."], "states": {"about": "All of these are r²SCAN+rVV10's, unless a key names another method. An atom's number is its place in the cell, and a bonded neighbour is any atom within about 1.3 times the sum of the covalent radii. A slab's gap and edges are those of the whole thin slab at its k-points, surface states and underside included, so they aren't the material's own. Where a molecule has no bound empty level, its LUMO is a state of its box. The dipole is the whole cell's, and is positive where its positive end is on top. Numbers differ from state to state. Positions are those of the reacting atom, its ligands and their bonded neighbours, or of the atoms around a vacancy, with the vacuum along +z.", "each": [{"state": "the starting surface", "formula": "Ga₄₈F₁₄₄", "bonded_neighbours_Å": {"Ga44": "F173 1.83, F96 1.84, F172 1.84, F171 1.85, F175 1.85"}, "bonds_that_tie_it_to_the_surface_Å": {"Ga44": [1.83, 1.84, 1.84, 1.85, 1.85]}, "bader_charges_e": {"Ga44": 2.23}, "gap_eV": {"r²SCAN+rVV10": 4.49, "HSE06-D3(BJ)": 6.03}, "band_edges_from_the_vacuum_eV": {"r²SCAN+rVV10": {"highest_filled": -10.25, "lowest_empty": -5.76}, "HSE06-D3(BJ)": {"highest_filled": -11.43, "lowest_empty": -5.4}}, "dipole_e_Å": 0.0, "positions_Å": "Ga44 1.17 7.77 14.68; F96 -0.48 7.32 15.37; F171 2.97 8.10 14.45; F172 1.01 9.45 15.44; F173 0.60 8.18 12.99; F175 1.55 5.98 14.48"}, {"state": "the surface with 1 HCOO on its Ga atom and 1 F fewer", "formula": "Ga₄₈CHO₂F₁₄₃", "bonded_neighbours_Å": {"Ga44": "F172 1.88, F171 1.88, F96 1.89, F173 1.91, F175 1.93, O192 1.92"}, "bonds_that_tie_it_to_the_surface_Å": {"Ga44": [1.88, 1.88, 1.89, 1.91, 1.93]}, "ligands'_bonds_to_metal_atoms_Å": ["HCOO: O192–Ga44 1.92, O194–Ga45 1.89"], "rise_from_its_starting_place_Å": 0.2, "bader_charges_e": {"Ga44": 2.22, "O192": -1.24, "O194": -1.25, "sum over the ligands": -0.62}, "gap_eV": {"r²SCAN+rVV10": 4.43, "HSE06-D3(BJ)": 5.81}, "band_edges_from_the_vacuum_eV": {"r²SCAN+rVV10": {"highest_filled": -9.67, "lowest_empty": -5.23}, "HSE06-D3(BJ)": {"highest_filled": -10.66, "lowest_empty": -4.86}}, "dipole_e_Å": 0.59, "positions_Å": "Ga44 1.25 7.67 14.88; Ga45 1.03 4.23 15.00; F96 -0.56 7.26 15.28; F171 3.02 8.09 14.41; F172 0.99 9.46 15.39; F173 0.69 8.10 13.10; F175 1.54 5.88 14.25; O192 1.64 7.07 16.66; C193 1.31 6.01 17.25; O194 0.90 4.92 16.75; H195 1.39 6.03 18.34"}, {"state": "HCOOH", "formula": "CH₂O₂", "bonded_neighbours_Å": {"H1": "O2 0.97"}, "bader_charges_e": {"H1": 0.59, "O4": -1.21}}, {"state": "HF", "formula": "HF", "bonded_neighbours_Å": {"H1": "F2 0.92"}, "bader_charges_e": {"H1": 0.72, "F2": -0.72}}, {"state": "the surface without its Ga atom and 3 F", "formula": "Ga₄₇F₁₄₁", "other_starts_relaxed_by_dft_lie_higher_by_eV": [0.08, 0.1, 0.12, 0.19], "bonded_neighbours_Å": {"F170": "Ga40 1.77", "F172": "Ga44 1.72", "F95": "Ga15 1.73", "Ga47": "F180 1.72, F158 1.84, F173 1.89, F166 1.92, F76 1.93", "Ga44": "F172 1.72, F168 1.85, F169 1.89, F98 1.91, F171 1.92", "Ga45": "F179 1.72, F140 1.83, F127 1.86, F148 1.94, F167 1.97", "Ga31": "F174 1.86, F138 1.87, F141 1.90, F139 1.91, F137 1.92, F140 1.94"}, "gap_eV": {"r²SCAN+rVV10": 4.33, "HSE06-D3(BJ)": 5.87}, "dipole_e_Å": 0.64, "positions_Å": "Ga31 8.52 7.81 14.83; Ga44 1.09 4.17 14.93; Ga45 5.00 7.67 15.12; Ga47 1.45 11.27 14.92; F95 12.64 7.85 16.36; F170 0.66 8.26 12.97; F172 1.39 5.84 15.25"}, {"state": "GaF₂(HCOO)", "formula": "GaCHO₂F₂", "bonded_neighbours_Å": {"Ga1": "F3 1.72, F2 1.72, O4 1.98, O6 1.98, C5 2.29"}, "bader_charges_e": {"Ga1": 2.03, "F2": -0.71, "F3": -0.71, "O4": -1.21, "O6": -1.21}, "homo_lumo_gap_eV": {"r²SCAN+rVV10": 6.51, "HSE06-D3(BJ)": 7.94}, "positions_Å": "Ga1 8.55 9.16 7.95; F2 8.67 9.92 9.49; F3 9.06 9.98 6.51; O4 8.94 7.22 7.96; C5 7.70 7.04 7.80; O6 6.93 8.04 7.72; H7 7.30 6.02 7.73"}, {"state": "GaF₃", "formula": "GaF₃", "bonded_neighbours_Å": {"Ga1": "F4 1.72, F2 1.72, F3 1.72"}, "bader_charges_e": {"Ga1": 2.07, "F4": -0.69}}, {"state": "the surface without its Ga atom and 3 F, with its other metal atoms free to change sites", "formula": "Ga₄₇F₁₄₁", "other_starts_relaxed_by_dft_lie_higher_by_eV": [0.74, 0.94, 0.95, 1.15, 1.26], "bonded_neighbours_Å": {"F172": "Ga45 1.95, Ga44 1.96", "Ga45": "F95 1.85, F170 1.86, F169 1.90, F172 1.95, F97 1.98, F96 1.99", "F169": "Ga45 1.90, Ga47 1.97", "F170": "Ga45 1.86, Ga40 1.89", "F95": "Ga45 1.85, Ga15 1.92", "Ga15": "F174 1.71, F179 1.89, F99 1.90, F177 1.91, F95 1.92", "Ga31": "F139 1.72, F138 1.84, F137 1.90, F166 1.91, F127 2.01", "Ga16": "F102 1.85, F101 1.87, F100 1.89, F177 1.90, F99 1.91, F98 1.93"}, "gap_eV": {"r²SCAN+rVV10": 4.44, "HSE06-D3(BJ)": 5.98}, "dipole_e_Å": 0.3}]}, "run_times": ["r²SCAN+rVV10 relaxation in our DFT code, with the learned potential PET-MAD choosing the steps, 13 runs (188 to 195 atoms): 59 to 362 s each on 16 vCPUs (AMD EPYC, AMD EPYC 9755, Intel Xeon).", "r²SCAN+rVV10 single point in our DFT code, with a search for lower electronic states, 13 runs (188 to 195 atoms): 98 to 434 s each on 16 vCPUs (AMD EPYC, AMD EPYC 9755).", "search for low forms with the learned potential PET-MAD and D3(BJ), 5 runs (188 to 195 atoms): 2,524 to 4,671 s each on 16 vCPUs (AMD EPYC, Intel Xeon).", "search for low forms with the learned potential PET-MAD and D3(BJ) (192 atoms): 2,441 s on 32 vCPUs (Intel Xeon).", "rev-vdW-DF2 single point in our DFT code, with a search for lower electronic states, 4 runs (188 to 195 atoms): 71 to 220 s each on 16 vCPUs (AMD EPYC, AMD EPYC 9755).", "RPBE single point in our DFT code, with a search for lower electronic states, 4 runs (188 to 195 atoms): 50 to 176 s each on 16 vCPUs (AMD EPYC, AMD EPYC 9755, Intel Xeon).", "HSE06-D3(BJ) single point in our DFT code, with a search for lower electronic states, 2 runs (188 to 192 atoms): 20 to 21 s each on one H200.", "ωB97M-V single point in our DFT code, with a search for lower electronic states (192 atoms): 58 s on one H200.", "HSE06-D3(BJ) single point in our DFT code, with a search for lower electronic states (195 atoms): 1,442 s on 16 vCPUs (Intel Xeon).", "a run of our DFT code that needed more memory (195 atoms): 843 s on 16 vCPUs (Intel Xeon).", "ωB97M-V single point in our DFT code, with a search for lower electronic states (195 atoms): 1,728 s on 32 vCPUs (AMD EPYC).", "search for a molecule's low forms with the learned potential OrbMol-v2, 4 runs (2 to 7 atoms): 11 to 17 s each on 8 vCPUs (AMD EPYC).", "r²SCAN+rVV10 relaxation of a molecule in our DFT code, with the learned potential OrbMol-v2 choosing the steps, 4 runs (2 to 7 atoms): 12 to 23 s each on 16 vCPUs (AMD EPYC).", "r²SCAN+rVV10 single point of a molecule in our DFT code, with a search for lower electronic states, 4 runs (2 to 7 atoms): 29 to 61 s each on 8 vCPUs (AMD EPYC).", "rev-vdW-DF2 single point of a molecule in our DFT code, with a search for lower electronic states, 4 runs (2 to 7 atoms): 18 to 29 s each on 8 vCPUs (AMD EPYC).", "RPBE single point of a molecule in our DFT code, with a search for lower electronic states, 4 runs (2 to 7 atoms): 9 to 14 s each on 8 vCPUs (AMD EPYC).", "HSE06-D3(BJ) single point of a molecule in our DFT code, with a search for lower electronic states, 3 runs (2 to 5 atoms): 19 to 28 s each on 8 vCPUs (AMD EPYC).", "ωB97M-V single point of a molecule in our DFT code, with a search for lower electronic states, 3 runs (2 to 5 atoms): 61 to 72 s each on 8 vCPUs (AMD EPYC).", "ωB97M-V single point in our DFT code, with a search for lower electronic states, 2 runs (188 atoms): 59 to 64 s each on one H100.", "HSE06-D3(BJ) single point of a molecule in our DFT code, with a search for lower electronic states (7 atoms): 9 s on one H200.", "ωB97M-V single point of a molecule in our DFT code, with a search for lower electronic states (7 atoms): 16 s on one H200.", "HSE06-D3(BJ) single point in our DFT code, with a search for lower electronic states (188 atoms): 21 s on one H100.", "r²SCAN+rVV10 single point of the bulk crystal in our DFT code, with a search for lower electronic states (8 atoms): 5 s on 16 vCPUs (AMD EPYC).", "rev-vdW-DF2 single point of the bulk crystal in our DFT code, with a search for lower electronic states (8 atoms): 5 s on 16 vCPUs (AMD EPYC).", "RPBE single point of the bulk crystal in our DFT code, with a search for lower electronic states (8 atoms): 4 s on 16 vCPUs (AMD EPYC).", "HSE06-D3(BJ) single point of the bulk crystal in our DFT code, with a search for lower electronic states (8 atoms): 56 s on 16 vCPUs (AMD EPYC).", "ωB97M-V single point of the bulk crystal in our DFT code, with a search for lower electronic states (8 atoms): 18 s on one H200."]}